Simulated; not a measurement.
{"formula": "Mg6PtAu2", "space_group": "Immm", "property": "Bader charges", "method": {"name": "r²SCAN, with Bader's analysis of the density", "program": "our DFT code", "known_error": "In our tests on over 100 crystals, our DFT code's and VASP's mean charges of an element differed by 0.01 e in the median, and by about 0.3 e at most, in perchlorates, where our DFT code's match a calculation with all the electrons."}, "notes": ["A Bader charge is not an oxidation state: in a salt it's usually smaller, and in an alloy it also counts how the atoms share the space.", "Our own script averages the atoms' charges, and gives any maximum of the density on a bond between two like atoms of a non-metal or metalloid to those atoms.", "Electrons between the atoms, as in an electride, count as an atom's unless the density has a maximum there.", "The values leave out spin–orbit coupling."], "structure": {"cell": {"a": 4.477, "b": 6.363, "c": 13.424}, "sites": [["Mg", "4g", 0, 0.2397, 0], ["Mg", "8l", 0, 0.2548, 0.3374], ["Pt", "2b", 0, 0.5, 0.5], ["Au", "4j", 0.5, 0, 0.3332]], "relaxed_in": "r²SCAN", "starting_structure": "a calculated one from the Alexandria database"}, "values": {"mean_charges_e": {"Mg": 1.5, "Pt": -3.37, "Au": -2.81}, "mean_basin_volumes_Å3": {"Mg": 7.5, "Pt": 49.9, "Au": 48.2}}, "ground_state": {"method": "r²SCAN", "program": "our DFT code", "energy_above_hull_meV_per_atom": 72, "magnetic_order": "none"}, "notes_on_the_results": {"notes": ["The remaining notes are on the crystal's structure and ground state.", "Another structure of this formula, one built by analogy with a form of Mg₆PtTl₂, in space group P-62m, lies 70 meV per atom below the crystal."]}, "run_times": {"this_property": ["Our DFT code, r²SCAN single point with Bader charges (9 atoms, 480 k-points): 43 s on 4 vCPUs (Intel Xeon)."]}}